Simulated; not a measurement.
{"case": "Sb in place of N at the interface of Pt(001) on GaN(0001)", "method": "The results below are calculated by density functional theory, and not measured. Each follows the name of its functional. The learned potential PET-MAD relaxed 89 starting structures. From its lowest and undistorted sites, r²SCAN in our DFT code (PAW, 500 eV, Gaussian smearing of 0.1 eV) relaxed 12 to 0.02 eV/Å on a shifted 4×2 k-mesh, and gave the listed sites' values on 7×4. The slab has a dipole correction. Its two ends are held, at the distance that PET-MAD's relaxation or else the clean cell gave, unless r²SCAN's stress across it was over 0.3 GPa and so reset that. HSE06, also in our DFT code, ran on the whole cell at r²SCAN's structures. Its value is its difference from r²SCAN on 2×2, added to r²SCAN's. Taking that on 2×2 with another shift instead moves the energies and shifts that are given by up to 0.03 eV. For 4 of HSE06's sites our DFT code warned that a state with a gap or unpaired electrons might lie lower, which wasn't pursued. Band edges are the bulk crystal's in the same functional, placed in the cell by the potential at its atoms. For the lower density, only each region's lowest site, and any undistorted rival of a distorted one, were relaxed again by r²SCAN in a wider cell, with spin where they had it and values on 3×3. The meshes leave a change of under about 0.03 eV between the densities unresolved. A site has spin only where a moment is given. Nothing has spin–orbit coupling.", "check_against_measurements": "Too few measurements were found to check this method on compounds: r²SCAN missed 5 measured shifts of the barrier, all but one by hydrogen at an unknown density, by 0.06 eV (root mean square), against 0.14 eV for guessing no change. At contacts on Si and Ge the same method failed its checks of both segregation energies and shifts. No measurement tested a segregation or partition energy at a contact on a compound, which site is lowest, the barriers themselves, or any value in HSE06 or at the lower density.", "numerical_checks": "In 24 cases at contacts, r²SCAN single points in VASP came within 0.08 eV of our DFT code's for one segregation energy each and any shift, and a finer k-mesh moved those by up to 0.04 eV. A longer search found no lower site for that energy but for a form of Se in Si that only a dense sheet can take. A slab thinner by a fifth moved four dopants' energies at one contact by up to 0.07 eV from the semiconductor's interior and 0.13 eV from the metal's.", "limits": "This is one ordered interface at 0 K, with one dopant atom in each cell. It has no steps, dislocations, vacancies, clusters or second phases, which can dominate a real sample, and nothing tests whether so much of the dopant would dissolve.", "interface": "Calculated figures here are r²SCAN's, unless another method is named. Pt (fcc, space group Fm-3m, with a = 3.94 Å before straining) is laid with its (001) face on GaN(0001), and its [1 1 0] direction along the semiconductor's [−2 1 1 0]. The semiconductor has r²SCAN's own lattice, and the contact is strained to fit it, by +1.7% along that direction and −1.1% across it, with a shear strain of 3.1%. This orientation was picked because it fits a small cell, and needn't be the one in which a real film grows. The GaN ends in a plane of 8 Ga. The next plane has 9 Pt, and the one over it 9 Pt. The bonds from the semiconductor to the contact, up to 1.2 times the sum of the covalent radii, are 12 Ga–Pt of 2.46 to 3.04 Å. The slab has 24 Å of the semiconductor under 14 Å of the contact. The contact's far face is held on the strained crystal's sites, and is bare. The clean slab is calculated without spin, though r²SCAN would give the contact moments of up to 0.3 μB an atom, which the real metal lacks. Hydrogen closes 6 of the 8 bonds of the semiconductor's far face, and lone pairs fill the rest. A thick or doped crystal would screen the semiconductor's polarisation, but this slab doesn't, so an electron's energy falls by 0.035 eV for each Å of depth. The learned potential PET-MAD searched over where the contact begins and how the two lie, with single atoms of Pt added or removed, and r²SCAN relaxed 4 of its lowest structures. The lowest of those was taken. Short anneals with that potential then found no lower arrangement of the same atoms. The search may have missed a lower structure, and kept only abrupt ones, so any mixing or further reaction of the two crystals is left out. The structure wasn't compared with a measured one.", "definitions": "The segregation energy is that of the cell with Sb on the lowest site found at the interface, less that with it on the lowest found in one side's interior, both in place of N. It is negative where the dopant prefers the interface, which reaches from about 4.7 Å under the boundary to 4.1 Å over it. The boundary is the height at which GaN, below, meets Pt. The energies in sites count from that lowest site at the interface. Every cell is neutral and has one dopant, so in an interior too the dopants form a sheet. Its carriers can pass to the other side, 1 to 2 nm away, so that reference isn't a bulk crystal's at a set Fermi level. The shift is the doped cell's barrier for electrons less the clean cell's, from the electrostatic potential at the deep atoms of each side, so that it includes any band bending in the first 1 to 2 nm. The barrier for holes changes by as much the other way. A barrier lies between the Fermi level and a band edge of bulk GaN, and is negative where the Fermi level is in that band. It wasn't tried in place of Ga or Pt or as an interstitial, where it may lie lower.", "warnings": ["HSE06 had a coarse k-mesh here, on which other contacts' shifts were up to about 0.1 eV off.", "Some of these results are doubtful; see the notes after them."], "dopant_density_in_1e14_per_cm2": 1.42, "segregation_energy_eV": {"from the interior of GaN": {"r2SCAN": -4.28, "HSE06": -5.08}}, "electron_barrier_shift_eV": {"r2SCAN": -1.0, "HSE06": -1.07}, "lowest_site_at_the_interface": {"relaxed_in": "r2SCAN", "place": "the interface", "sort": "in place of N", "height_over_the_boundary_A": -0.2, "neighbours": "3 Ga at 2.52 to 2.72 Å and 4 Pt at 2.55 to 2.73 Å", "replaces_atom": 165, "moved_off_that_site_A": 1.8, "largest_move_of_another_atom_A": 0.8}, "barriers_eV": {"r2SCAN": {"clean": {"for electrons": 1.58, "for holes": 0.77}, "doped": {"for electrons": 0.58, "for holes": 1.77}}, "HSE06": {"clean": {"for electrons": 2.04, "for holes": 1.16}, "doped": {"for electrons": 0.97, "for holes": 2.23}}}, "at_a_lower_density_in_r2SCAN": {"dopant_density_in_1e14_per_cm2": 0.71, "segregation_energy_eV": {"from the interior of GaN": -4.87}, "electron_barrier_shift_eV": -0.43, "neighbours_at_the_interface": "4 Pt at 2.55 to 2.82 Å and 3 Ga at 2.55 to 2.85 Å"}, "sites": [{"relaxed_in": "r2SCAN", "place": "the interior of GaN", "sort": "in place of N", "height_over_the_boundary_A": -12.3, "neighbours": "4 Ga at 2.36 to 2.38 Å", "replaces_atom": 74, "counts_as_the_interface": false, "energy_eV": {"r2SCAN": 4.28, "HSE06": 5.08}, "raises_the_upper_ends_levels_against_the_lowers_by_eV": {"r2SCAN": 0.44}}, {"relaxed_in": "r2SCAN", "place": "the sixth atomic layer of GaN", "sort": "in place of N", "height_over_the_boundary_A": -7.1, "neighbours": "4 Ga at 2.37 to 2.38 Å", "replaces_atom": 138, "counts_as_the_interface": false, "energy_eV": {"r2SCAN": 4.13}, "raises_the_upper_ends_levels_against_the_lowers_by_eV": {"r2SCAN": 0.48}}, {"relaxed_in": "r2SCAN", "place": "the fourth atomic layer of GaN", "sort": "in place of N", "height_over_the_boundary_A": -4.5, "neighbours": "4 Ga at 2.39 to 2.40 Å", "replaces_atom": 122, "counts_as_the_interface": true, "energy_eV": {"r2SCAN": 3.82, "HSE06": 4.68}, "electron_barrier_shift_eV": {"r2SCAN": -0.36, "HSE06": -0.24}}, {"relaxed_in": "r2SCAN", "place": "the second atomic layer of GaN", "sort": "in place of N", "height_over_the_boundary_A": -1.0, "neighbours": "4 Ga at 2.56 to 2.97 Å and 2 Pt at 2.64 to 2.71 Å", "replaces_atom": 159, "moved_off_that_site_A": 0.9, "largest_move_of_another_atom_A": 1.5, "counts_as_the_interface": true, "energy_eV": {"r2SCAN": 0.22}, "electron_barrier_shift_eV": {"r2SCAN": -0.43}}, {"relaxed_in": "r2SCAN", "place": "the interface", "sort": "in place of N", "height_over_the_boundary_A": -0.3, "neighbours": "3 Ga at 2.52 to 2.75 Å and 4 Pt at 2.53 to 2.77 Å", "replaces_atom": 153, "moved_off_that_site_A": 1.6, "largest_move_of_another_atom_A": 1.3, "counts_as_the_interface": true, "energy_eV": {"r2SCAN": 0.08, "HSE06": 0.14}, "electron_barrier_shift_eV": {"r2SCAN": -0.82, "HSE06": -0.87}}, {"relaxed_in": "r2SCAN", "place": "the interface", "sort": "in place of N", "height_over_the_boundary_A": -0.2, "neighbours": "3 Ga at 2.48 to 2.71 Å and 4 Pt at 2.52 to 2.68 Å", "replaces_atom": 147, "moved_off_that_site_A": 1.7, "largest_move_of_another_atom_A": 1.0, "counts_as_the_interface": true, "energy_eV": {"r2SCAN": 0.09}, "electron_barrier_shift_eV": {"r2SCAN": -0.89}}, {"relaxed_in": "r2SCAN", "place": "the interface", "sort": "in place of N", "height_over_the_boundary_A": -0.2, "neighbours": "3 Ga at 2.54 to 2.67 Å and 4 Pt at 2.57 to 2.73 Å", "replaces_atom": 147, "moved_off_that_site_A": 1.7, "largest_move_of_another_atom_A": 0.7, "counts_as_the_interface": true, "energy_eV": {"r2SCAN": 0.13}, "electron_barrier_shift_eV": {"r2SCAN": -1.0}}, {"relaxed_in": "r2SCAN", "place": "the interface", "sort": "in place of N", "height_over_the_boundary_A": -0.2, "neighbours": "3 Ga at 2.52 to 2.72 Å and 4 Pt at 2.55 to 2.73 Å", "replaces_atom": 165, "moved_off_that_site_A": 1.8, "largest_move_of_another_atom_A": 0.8, "counts_as_the_interface": true, "energy_eV": {"r2SCAN": 0.0, "HSE06": 0.0}, "electron_barrier_shift_eV": {"r2SCAN": -1.0, "HSE06": -1.07}}], "change_in_an_electrons_potential_energy": {"about": "In r²SCAN, with the dopant on that lowest site: the median over the other atoms in slices of 4 Å, against the deep atoms of GaN.", "height_over_the_boundary_A": [-25, -22, -18, -14, -10, -6, -2, 2, 6, 10, 14], "eV": [0.0, 0.0, 0.0, 0.0, 0.0, 0.01, 0.3, 0.97, 1.02, 1.0, 1.01]}, "structures": {"about": "Cartesian positions in Å, both relaxed in r²SCAN. The doped one has the lowest site at the interface, and began from PET-MAD's relaxed structure. Atoms count from 1.", "cell": [[-6.3657, 0.0, 0.0], [3.1829, -11.0258, 0.0], [0.0, 0.0, 54.1248]], "boundary_z": 32.68, "held_atoms": [1, 2, 9, 10, 17, 18, 25, 26, 33, 34, 41, 42, 49, 50, 57, 58, 65, 66, 67, 68, 69, 70, 197, 198, 202, 203, 207, 208, 212, 213, 217, 218, 222, 223, 227, 228, 232, 233, 237, 238], "clean": ["Ga -1.649 -8.306 8.101", "N -3.176 -9.184 7.463", "Ga -1.585 -8.269 13.302", "N -1.578 -8.264 10.058", "Ga -3.175 -9.188 10.697", "N -3.175 -9.186 12.650", "N -1.583 -8.268 15.248", "Ga -3.174 -9.186 15.897", "Ga -3.176 -5.510 8.145", "N 1.597 -6.432 7.519", "Ga -3.175 -5.511 13.305", "N -3.175 -5.512 10.062", "Ga 1.591 -6.435 10.714", "N 1.600 -6.430 12.658", "N -3.174 -5.511 15.250", "Ga 1.600 -6.430 15.896", "Ga -4.839 -2.793 8.101", "N 0.007 -3.677 7.460", "Ga -4.768 -2.756 13.302", "N -4.759 -2.751 10.058", "Ga 0.008 -3.673 10.696", "N 0.008 -3.673 12.649", "N -4.766 -2.755 15.248", "Ga 0.009 -3.673 15.897", "Ga 1.663 -8.306 8.101", "N 0.007 -9.188 7.520", "Ga 1.601 -8.269 13.302", "N 1.593 -8.264 10.058", "Ga 0.008 -9.176 10.714", "N 0.008 -9.187 12.657", "N 1.600 -8.268 15.248", "Ga 0.009 -9.186 15.896", "Ga 0.007 -5.437 8.101", "N -1.583 -6.432 7.519", "Ga 0.008 -5.509 13.302", "N 0.008 -5.519 10.058", "Ga -1.575 -6.435 10.714", "N -1.584 -6.430 12.658", "N 0.009 -5.511 15.248", "Ga -1.582 -6.430 15.896", "Ga -1.513 -2.793 8.100", "N -3.176 -3.670 7.521", "Ga -1.582 -2.756 13.302", "N -1.592 -2.751 10.058", "Ga -3.175 -3.664 10.714", "N -3.175 -3.675 12.658", "N -1.582 -2.755 15.248", "Ga -3.174 -3.673 15.896", "Ga -3.176 -0.007 8.143", "N -4.768 -0.919 7.519", "Ga 0.008 -11.024 13.306", "N 0.008 -11.022 10.061", "Ga -4.771 -0.923 10.715", "N -4.765 -0.917 12.658", "N 0.009 -11.024 15.250", "Ga -4.766 -0.917 15.896", "Ga -3.176 -10.942 8.103", "N -1.583 -0.919 7.519", "Ga -3.175 -11.022 13.302", "N -6.358 -0.009 10.060", "Ga -1.580 -0.923 10.715", "N -1.584 -0.917 12.658", "N -3.174 -11.023 15.248", "Ga -1.582 -0.917 15.896", "H 1.614 -6.422 6.500", "H 0.007 -9.207 6.501", "H -1.600 -6.422 6.501", "H -3.176 -3.690 6.503", "H -4.783 -0.908 6.500", "H -1.569 -0.908 6.500", "Ga -1.582 -8.267 18.490", "N -3.174 -9.186 17.842", "Ga -1.581 -8.267 23.675", "N -1.582 -8.267 20.436", "Ga -3.173 -9.186 21.083", "N -3.173 -9.186 23.029", "Ga -3.174 -5.511 18.489", "N 1.601 -6.430 17.842", "Ga -3.173 -5.510 23.675", "N -3.173 -5.510 20.435", "Ga 1.601 -6.429 21.083", "N 1.601 -6.429 23.029", "Ga -4.765 -2.754 18.490", "N 0.009 -3.673 17.842", "Ga -4.764 -2.754 23.676", "N -4.765 -2.754 20.436", "Ga 0.010 -3.673 21.083", "N 0.010 -3.673 23.029", "Ga 1.601 -8.267 18.490", "N 0.009 -9.186 17.842", "Ga 1.601 -8.267 23.677", "N 1.601 -8.267 20.436", "Ga 0.010 -9.186 21.083", "N 0.010 -9.186 23.029", "Ga 0.009 -5.511 18.490", "N -1.582 -6.430 17.842", "Ga 0.010 -5.510 23.677", "N 0.010 -5.510 20.435", "Ga -1.582 -6.429 21.083", "N -1.581 -6.429 23.029", "Ga -1.582 -2.754 18.490", "N -3.174 -3.673 17.842", "Ga -1.581 -2.754 23.677", "N -1.582 -2.754 20.436", "Ga -3.173 -3.673 21.083", "N -3.173 -3.672 23.029", "Ga 0.009 -11.024 18.489", "N -4.765 -0.917 17.842", "Ga 0.010 -11.023 23.676", "N 0.010 -11.023 20.435", "Ga -4.765 -0.916 21.083", "N -4.764 -0.916 23.029", "Ga -3.174 -11.024 18.490", "N -1.582 -0.917 17.842", "Ga -3.173 -11.023 23.677", "N -3.173 -11.023 20.436", "Ga -1.582 -0.916 21.083", "N -1.581 -0.916 23.029", "Ga -1.578 -8.263 28.872", "N -1.581 -8.267 25.621", "Ga -3.171 -9.185 26.271", "N -3.170 -9.183 28.218", "N -1.579 -8.266 30.824", "Ga -3.178 -9.185 31.473", "Ga -3.167 -5.508 28.869", "N -3.173 -5.510 25.620", "Ga 1.603 -6.428 26.270", "N 1.604 -6.426 28.217", "N -3.170 -5.511 30.820", "Ga 1.592 -6.430 31.453", "Ga -4.758 -2.753 28.869", "N -4.764 -2.753 25.622", "Ga 0.011 -3.672 26.271", "N 0.013 -3.671 28.217", "N -4.758 -2.753 30.820", "Ga 0.006 -3.675 31.456", "Ga 1.599 -8.267 28.858", "N 1.602 -8.267 25.624", "Ga 0.009 -9.186 26.270", "N 0.007 -9.187 28.215", "N 1.591 -8.265 30.801", "Ga 0.012 -9.177 31.518", "Ga 0.006 -5.512 28.859", "N 0.010 -5.510 25.623", "Ga -1.582 -6.430 26.268", "N -1.583 -6.431 28.213", "N 0.000 -5.513 30.800", "Ga -1.574 -6.417 31.553", "Ga -1.584 -2.756 28.863", "N -1.581 -2.754 25.623", "Ga -3.173 -3.673 26.269", "N -3.172 -3.674 28.214", "N -1.585 -2.761 30.807", "Ga -3.156 -3.676 31.552", "Ga 0.010 -11.022 28.869", "N 0.010 -11.023 25.622", "Ga -4.763 -0.917 26.271", "N -4.762 -0.917 28.217", "N -3.171 -0.002 30.818", "Ga -4.757 -0.920 31.513", "Ga -3.171 -11.023 28.862", "N -3.172 -11.023 25.624", "Ga -1.581 -0.916 26.271", "N -1.581 -0.916 28.217", "N -3.174 -11.019 30.809", "Ga -1.581 -0.917 31.478", "Pt -5.027 -0.096 33.865", "Pt -3.083 -0.698 35.826", "Pt -1.148 -1.300 37.790", "Pt 0.633 -9.864 33.857", "Pt 2.572 -10.491 35.839", "Pt -5.024 -0.087 37.796", "Pt -3.259 -8.671 33.889", "Pt -1.310 -9.264 35.825", "Pt 0.619 -9.868 37.797", "Pt -3.611 -2.535 33.824", "Pt -1.676 -3.153 35.820", "Pt 0.269 -3.755 37.783", "Pt -5.552 -1.917 35.837", "Pt -3.612 -2.536 37.802", "Pt -2.194 -4.971 33.781", "Pt -0.267 -5.597 35.822", "Pt 1.691 -6.206 37.783", "Pt 0.285 -3.756 33.900", "Pt -4.130 -4.365 35.827", "Pt -2.202 -4.977 37.805", "Pt -0.780 -7.414 33.814", "Pt 1.151 -8.040 35.834", "Pt -3.257 -8.658 37.789", "Pt 1.698 -6.214 33.901", "Pt -2.718 -6.809 35.821", "Pt -0.793 -7.417 37.802", "Pt -1.132 -1.297 33.884", "Pt -5.579 -1.917 39.753", "Pt -3.666 -2.515 41.731", "Pt -1.760 -3.114 43.702", "Pt 0.139 -3.714 45.656", "Pt -4.325 -4.312 47.625", "Pt -3.101 -0.685 39.761", "Pt -1.191 -1.286 41.730", "Pt -5.650 -1.890 43.699", "Pt -3.751 -2.489 45.656", "Pt -1.849 -3.087 47.625", "Pt 2.557 -10.487 39.753", "Pt -5.079 -0.067 41.729", "Pt -3.175 -0.665 43.702", "Pt -1.275 -1.264 45.656", "Pt -5.739 -1.862 47.625", "Pt -4.165 -4.368 39.757", "Pt -2.252 -4.964 41.733", "Pt -0.346 -5.565 43.701", "Pt 1.554 -6.164 45.656", "Pt -2.910 -6.763 47.625", "Pt -1.687 -3.132 39.764", "Pt 0.224 -3.738 41.731", "Pt -4.236 -4.341 43.700", "Pt -2.336 -4.939 45.656", "Pt -0.435 -5.538 47.625", "Pt -2.748 -6.815 39.761", "Pt -0.837 -7.413 41.732", "Pt 1.069 -8.016 43.700", "Pt -3.397 -8.615 45.656", "Pt -1.496 -9.213 47.625", "Pt -0.271 -5.580 39.762", "Pt 1.640 -6.192 41.731", "Pt -2.821 -6.793 43.701", "Pt -0.922 -7.389 45.656", "Pt 0.980 -7.988 47.625", "Pt -1.333 -9.262 39.760", "Pt 0.578 -9.862 41.730", "Pt 2.484 -10.466 43.699", "Pt -5.166 -0.039 45.656", "Pt -3.264 -0.637 47.625", "Pt 1.143 -8.031 39.757", "Pt -3.310 -8.644 41.729", "Pt -1.406 -9.242 43.702", "Pt 0.493 -9.840 45.656", "Pt 2.395 -10.438 47.625"], "doped": ["Ga -1.649 -8.306 7.927", "N -3.176 -9.184 7.289", "Ga -1.597 -8.269 13.125", "N -1.584 -8.264 9.884", "Ga -3.182 -9.187 10.521", "N -3.187 -9.186 12.473", "N -1.601 -8.268 15.070", "Ga -3.193 -9.186 15.718", "Ga -3.176 -5.510 7.971", "N 1.597 -6.432 7.345", "Ga -3.187 -5.511 13.128", "N -3.181 -5.512 9.888", "Ga 1.584 -6.435 10.538", "N 1.588 -6.430 12.481", "N -3.192 -5.511 15.072", "Ga 1.581 -6.430 15.717", "Ga -4.839 -2.793 7.926", "N 0.007 -3.677 7.286", "Ga -4.780 -2.756 13.125", "N -4.764 -2.751 9.883", "Ga 0.001 -3.673 10.520", "N -0.004 -3.673 12.472", "N -4.784 -2.754 15.070", "Ga -0.010 -3.673 15.718", "Ga 1.663 -8.306 7.926", "N 0.007 -9.188 7.346", "Ga 1.589 -8.269 13.125", "N 1.587 -8.264 9.883", "Ga 0.001 -9.176 10.538", "N -0.004 -9.187 12.481", "N 1.582 -8.268 15.070", "Ga -0.010 -9.186 15.718", "Ga 0.007 -5.437 7.926", "N -1.583 -6.432 7.345", "Ga -0.004 -5.508 13.124", "N 0.001 -5.518 9.883", "Ga -1.582 -6.435 10.539", "N -1.596 -6.429 12.481", "N -0.009 -5.510 15.070", "Ga -1.601 -6.430 15.717", "Ga -1.513 -2.793 7.926", "N -3.176 -3.670 7.347", "Ga -1.594 -2.756 13.125", "N -1.598 -2.751 9.882", "Ga -3.182 -3.664 10.538", "N -3.187 -3.675 12.481", "N -1.600 -2.754 15.070", "Ga -3.193 -3.672 15.717", "Ga -3.176 -0.007 7.969", "N -4.768 -0.919 7.344", "Ga -0.004 -11.024 13.128", "N 0.002 -11.021 9.886", "Ga -4.778 -0.922 10.539", "N -4.777 -0.916 12.481", "N -0.009 -11.024 15.073", "Ga -4.784 -0.916 15.718", "Ga -3.176 -10.942 7.929", "N -1.583 -0.919 7.344", "Ga -3.187 -11.022 13.124", "N -6.364 -0.009 9.885", "Ga -1.586 -0.922 10.539", "N -1.596 -0.917 12.481", "N -3.192 -11.023 15.070", "Ga -1.601 -0.916 15.718", "H 1.614 -6.422 6.326", "H 0.007 -9.206 6.327", "H -1.600 -6.422 6.326", "H -3.176 -3.690 6.329", "H -4.783 -0.908 6.326", "H -1.569 -0.908 6.326", "Ga -1.607 -8.268 18.311", "N -3.197 -9.186 17.663", "Ga -1.615 -8.267 23.497", "N -1.613 -8.269 20.256", "Ga -3.204 -9.187 20.908", "N -3.209 -9.188 22.857", "Ga -3.198 -5.511 18.308", "N 1.577 -6.430 17.662", "Ga -3.210 -5.511 23.488", "N -3.203 -5.510 20.252", "Ga 1.571 -6.430 20.899", "N 1.565 -6.432 22.842", "Ga -4.789 -2.753 18.310", "N -0.015 -3.673 17.663", "Ga -4.800 -2.756 23.493", "N -4.795 -2.752 20.255", "Ga -0.021 -3.672 20.900", "N -0.027 -3.670 22.843", "Ga 1.577 -8.268 18.311", "N -0.014 -9.186 17.664", "Ga 1.563 -8.266 23.498", "N 1.572 -8.269 20.256", "Ga -0.021 -9.186 20.903", "N -0.026 -9.187 22.849", "Ga -0.015 -5.511 18.308", "N -1.606 -6.430 17.662", "Ga -0.027 -5.510 23.487", "N -0.020 -5.510 20.253", "Ga -1.613 -6.430 20.899", "N -1.618 -6.432 22.842", "Ga -1.606 -2.753 18.310", "N -3.197 -3.672 17.662", "Ga -1.620 -2.756 23.494", "N -1.612 -2.752 20.255", "Ga -3.204 -3.672 20.898", "N -3.209 -3.672 22.841", "Ga -0.015 -11.024 18.312", "N -4.789 -0.916 17.664", "Ga -0.026 -11.022 23.497", "N -0.020 -11.024 20.259", "Ga -4.796 -0.916 20.906", "N -4.802 -0.913 22.855", "Ga -3.198 -11.023 18.312", "N -1.606 -0.916 17.664", "Ga -3.210 -11.023 23.510", "N -3.203 -11.023 20.258", "Ga -1.611 -0.916 20.906", "N -1.615 -0.914 22.855", "Ga -1.587 -8.237 28.708", "N -1.615 -8.270 25.444", "Ga -3.214 -9.158 26.084", "N -3.217 -9.161 28.066", "N -1.518 -8.176 30.615", "Ga -3.206 -8.362 31.387", "Ga -3.216 -5.525 28.697", "N -3.214 -5.512 25.424", "Ga 1.557 -6.420 26.082", "N 1.551 -6.421 28.007", "N -3.223 -5.611 30.619", "Ga 1.440 -6.322 31.368", "Ga -4.816 -2.777 28.710", "N -4.803 -2.753 25.437", "Ga -0.032 -3.672 26.084", "N -0.037 -3.661 28.008", "N -4.817 -2.811 30.617", "Ga -0.040 -3.673 31.386", "Ga 1.522 -8.235 28.702", "N 1.555 -8.269 25.445", "Ga -0.030 -9.194 26.114", "N -0.033 -9.215 28.054", "N 1.459 -8.165 30.605", "Ga -0.026 -9.162 31.504", "Ga -0.041 -5.497 28.672", "N -0.032 -5.506 25.422", "Ga -1.621 -6.422 26.081", "N -1.625 -6.425 28.006", "N -0.047 -5.435 30.576", "Ga -1.510 -6.296 31.488", "Ga -1.629 -2.789 28.710", "N -1.628 -2.754 25.438", "Ga -3.217 -3.684 26.096", "N -3.224 -3.677 28.028", "N -1.648 -2.878 30.610", "Ga -3.221 -3.858 31.423", "Ga -0.034 -11.026 28.804", "N -0.030 -11.025 25.446", "Ga -4.788 -0.928 26.086", "N -4.797 -0.916 28.063", "N -3.238 -0.045 30.728", "Ga -4.555 -1.214 31.637", "Ga -3.219 -11.014 28.436", "N -3.215 -11.022 25.476", "Ga -1.641 -0.930 26.090", "N -1.640 -0.923 28.071", "Sb -3.446 -10.658 32.400", "Ga -2.050 -1.369 31.676", "Pt -4.681 -0.239 33.936", "Pt -2.889 -0.770 35.838", "Pt -0.982 -1.342 37.784", "Pt 0.738 -9.807 33.810", "Pt 2.741 -10.506 35.824", "Pt -4.869 -0.117 37.757", "Pt -3.110 -8.489 33.832", "Pt -1.148 -9.254 35.779", "Pt 0.778 -9.882 37.769", "Pt -3.424 -2.630 33.564", "Pt -1.494 -3.249 35.834", "Pt 0.428 -3.818 37.814", "Pt -5.353 -2.041 35.863", "Pt -3.450 -2.600 37.803", "Pt -2.018 -5.004 33.659", "Pt -0.094 -5.619 35.780", "Pt 1.842 -6.230 37.800", "Pt 0.487 -3.835 33.768", "Pt -3.946 -4.396 35.755", "Pt -2.053 -5.034 37.806", "Pt -0.611 -7.402 33.652", "Pt 1.293 -8.001 35.818", "Pt -3.102 -8.670 37.759", "Pt 1.838 -6.181 33.757", "Pt -2.567 -6.798 35.778", "Pt -0.639 -7.437 37.789", "Pt -0.958 -1.544 33.935", "Pt -5.450 -1.937 39.746", "Pt -3.588 -2.524 41.722", "Pt -1.730 -3.116 43.697", "Pt 0.139 -3.714 45.656", "Pt -4.325 -4.312 47.625", "Pt -2.978 -0.700 39.736", "Pt -1.115 -1.290 41.726", "Pt -5.616 -1.898 43.698", "Pt -3.751 -2.489 45.656", "Pt -1.849 -3.087 47.625", "Pt 2.682 -10.507 39.729", "Pt -5.003 -0.083 41.718", "Pt -3.144 -0.669 43.701", "Pt -1.275 -1.264 45.656", "Pt -5.739 -1.862 47.625", "Pt -4.043 -4.405 39.770", "Pt -2.177 -4.984 41.728", "Pt -0.318 -5.568 43.700", "Pt 1.554 -6.164 45.656", "Pt -2.910 -6.763 47.625", "Pt -1.571 -3.150 39.766", "Pt 0.297 -3.747 41.730", "Pt -4.201 -4.349 43.695", "Pt -2.336 -4.939 45.656", "Pt -0.435 -5.538 47.625", "Pt -2.632 -6.865 39.764", "Pt -0.767 -7.441 41.735", "Pt 1.092 -8.023 43.704", "Pt -3.397 -8.615 45.656", "Pt -1.496 -9.213 47.625", "Pt -0.158 -5.614 39.778", "Pt 1.710 -6.215 41.736", "Pt -2.792 -6.803 43.698", "Pt -0.922 -7.389 45.656", "Pt 0.980 -7.988 47.625", "Pt -1.211 -9.294 39.734", "Pt 0.646 -9.882 41.727", "Pt 2.512 -10.475 43.699", "Pt -5.166 -0.039 45.656", "Pt -3.264 -0.637 47.625", "Pt 1.259 -8.067 39.763", "Pt -3.239 -8.674 41.731", "Pt -1.383 -9.255 43.703", "Pt 0.493 -9.840 45.656", "Pt 2.395 -10.438 47.625"]}, "notes_on_the_results": {"warnings": ["In r²SCAN a site at the interface is only 0.08 eV over the interface's lowest and gives a shift of −0.82 eV, so the shift hangs on which is taken.", "In r²SCAN a site at the interface is only 0.09 eV over the interface's lowest and gives a shift of −0.89 eV, so the shift hangs on which is taken.", "The built-in field brings a band edge of GaN to r²SCAN's Fermi level deep in the doped slab, where carriers limit the shift.", "The clean cell has a built-in field, so its band edges are followed to the boundary, and in r²SCAN its barriers change by 0.03 eV for each Å by which that is placed differently.", "In r²SCAN a site about halfway to the interior of GaN differs from the like site there by −0.15 eV, so that reference depends on its depth or its neighbours.", "In r²SCAN the segregation energy from GaN changes by −0.59 eV at the lower density, so the main value isn't a lone dopant's.", "With spin, a site in the fourth atomic layer of GaN kept a moment, but the metal turned magnetic too. It is given without spin, and so lies somewhat too high.", "With spin, a site in the sixth atomic layer of GaN kept a moment, but the metal turned magnetic too. It is given without spin, and so lies somewhat too high."]}, "run_times": ["r²SCAN relaxation in our DFT code, 26 runs (238 atoms): 732 to 3,920 s each on 16 vCPUs (AMD EPYC).", "search of the dopant's sites with the learned potential PET-MAD (238 atoms): 801 s on 16 vCPUs (AMD EPYC).", "r²SCAN single point in our DFT code, 12 runs (238 atoms): 716 to 2,286 s each on 32 vCPUs (AMD EPYC, Intel Xeon).", "HSE06 single point in our DFT code, 9 runs (238 atoms): 410 to 661 s each on 32 vCPUs (AMD EPYC).", "r²SCAN single point in our DFT code, 10 runs (238 atoms): 238 to 332 s each on 16 vCPUs (AMD EPYC).", "run in our DFT code that needed a larger machine (238 atoms): 578 s on 32 vCPUs (AMD EPYC).", "HSE06 single point in our DFT code (238 atoms): 444 s on 60 vCPUs (Intel Xeon).", "r²SCAN relaxation in our DFT code, 3 runs (476 atoms): 587 to 1,928 s each on 32 vCPUs (AMD EPYC).", "r²SCAN single point in our DFT code, 3 runs (476 atoms): 790 to 1,341 s each on 60 vCPUs (Intel Xeon).", "r²SCAN band edges of a bulk crystal in our DFT code, 2 runs (4 atoms): 7 to 9 s each on 16 vCPUs (AMD EPYC).", "HSE06 band edges of a bulk crystal in our DFT code (4 atoms): 11 s on 16 vCPUs (AMD EPYC)."]}